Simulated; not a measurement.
{"step": "Ta(NH2)I5* → TaI5* + NH2*", "face": "ε-TaN(10-11)", "about": "Part of a network of reactions for the thermal atomic layer deposition of TaN on itself. The slab was cut from the crystal at rev-vdW-DF2's lattice (a = 5.210, c = 2.913 Å), and is 9.2 Å thick, with its lowest 58% of atoms held and N outermost. In rev-vdW-DF2 it had the lowest surface energy of 12 endings with the film's own formula, of 4 low-index faces that aren't polar, each in its smallest cell. In rev-vdW-DF2's tests of this slab with Cl, CO and an adatom, a finer k-mesh than the energies' moved an energy of adsorption by up to 0.02 eV (0.7%), a wider cell (where the site was the same) by 0.006 eV (0.3%), and more held layers by 0.03 eV (1.1%), where the percentages are of those energies' mean size. Vibrations are taken on a rigid slab, so by the reduced mass the stretch of a bond to one of its N, other than H's, can be a quarter or more too low. The film is taken to be this form of the crystal, though it may grow in another, or be amorphous.", "method": "Plane-wave PAW DFT in our DFT code. rev-vdW-DF2 made the structures and vibrations, from starts that learned potentials proposed, and r²SCAN+rVV10, optB88-vdW and RPBE are single points on those structures. optB88-vdW is close kin to rev-vdW-DF2, so their agreement shows little, and RPBE has no dispersion, so it binds large fragments too weakly. A star marks what is adsorbed. Each fragment is alone in its cell on a clean face, where a film that grows is crowded and rough. Energies are electronic, with no zero-point energy unless they say so. The slab is Ta48N48, with its lowest 56 atoms held, in a cell of 1.12 nm² by 27.5 Å, with a dipole correction. Its k-mesh is 2×2 shifted for structures and 3×3 shifted for energies, which are extrapolated from a Gaussian smearing of 0.2 eV. Each energy had a search for lower electronic states. rev-vdW-DF2's also tested for a magnet, and the other methods have spin only where it found one. Wavenumbers are with the slab held still, so by the reduced mass the stretch of a bond to one of its atoms is too low, by up to about half where that atom is much the lighter. Reactants and products are each at their lowest found, and apart, from runs that aren't among those timed here. For a metal complex that any cycle doses, a whole silane, H2, O2, O3 and N2O, that is only among the forms in which it lands from the gas. Atoms count as bonded within 1.22 times the sum of their covalent radii plus 0.1 Å, and hollows of different stacking aren't told apart.", "search": "The learned potential PET-MAD began 36 scans and 80 guesses with the bonds half made, and refined the lowest. Another learned potential climbed from 32 copies of the lowest tops. DFT tried 4 of the lowest paths, and a lower one may exist. Moves between sites and conformers are taken to be faster than the step. One calculator jumped between all these structures, which is the likely cause of any warning on its trajectory's energy.", "known_errors": ["Against 15 barriers of small molecules on Ru, Rh, Ir and NiAl, derived from measurements (three are those of functionals that match molecular beams, one of them RPBE), the mean absolute error was 0.41 eV (46% of the mean size) in rev-vdW-DF2, 0.50 (55%) in r²SCAN+rVV10, 0.35 (39%) in optB88-vdW and 0.16 (18%) in RPBE. On average rev-vdW-DF2 put the 7 from the gas 0.56 eV (77%) too low, the 5 splittings on the surface 0.29 eV (31%) too low and the 3 recombinations 0.28 eV (22%) too high. In rev-vdW-DF2, 29 differences between them of over 0.2 eV (0.87 on average) were 58% off, and 86% had the right sign. So rev-vdW-DF2 missed our pass mark (0.2 eV and 25%, with differences under 50% off and 85% right in sign). RPBE met it. Trends between faces are barely tested. No measured case had a halogen, a precursor or a large ligand, or was on Mo or a silicide.", "In all 26 whole reactions that were checked against tabulated enthalpies (of metal halides, carbonyls and RuO₄), all four methods put the way from the gaseous precursor to the film too far uphill, by a mean 1.6 to 1.9 eV a molecule (47% to 57% of the mean size). Their spread doesn't show this error, and how it's shared among the steps is unknown.", "A random 162 steps were searched again on PET-MAD alone, about three times as hard and from another seed. In rev-vdW-DF2 its top was over 0.1 eV lower (about 14% of a typical barrier) in 24, and that much higher in 11. Only 10 of the lower ones were converged saddles that lead to the products, and those were at most 0.5 eV lower.", "As a test of the program alone, VASP made r²SCAN+rVV10 single points on the same structures for 1099 steps of smaller fragments without spin. Its barriers differed from our DFT code's by a mean 0.004 eV (0.6% of their mean size), and by at most 0.03."], "outcome": "On the lowest proposed path DFT couldn't converge this step's saddle, so the barrier is only an estimate, which may be too high or too low. The top is no stationary point: DFT relaxed it with its reacting coordinates held where PET-MAD's path was highest, and with springs on any other bond within the adsorbate that was about to part. ", "in_rev-vdW-DF2": {"apart": {"Ta(NH2)I5*": "I to 3 Ta; I to 1 Ta; I to 2 Ta", "NH2*": "N to 2 Ta"}, "at_the_top": {"bonds_to_the_slab_Å": {"I2–Ta(s)": [2.83, 3.49], "I4–Ta(s)": [3.05], "I5–Ta(s)": [2.9, 3.02]}, "own_bonds_Å": {"Ta1–I2": 3.17, "Ta1–I3": 2.68, "Ta1–I4": 2.82, "Ta1–I5": 3.36, "Ta1–I6": 2.72, "Ta1–N7": 1.93, "N7–H8": 1.02, "N7–H9": 1.02}, "bader_charge_e": -1.0, "bader_charges_e": {"Ta1": 1.74, "I2": -0.51, "I3": -0.41, "I4": -0.47, "I5": -0.49, "I6": -0.45, "N7": -1.16, "H8": 0.38, "H9": 0.37}, "work_function_eV": {"clean": 4.28, "with_it": 4.35}, "d_band_centre_of_the_bonded_atoms_when_clean_eV": 0.89, "moment_of_the_cell_μB": 1.01, "largest_move_of_a_slab_atom_Å": 0.07, "wavenumbers_cm-1": "8i 16 26 30 32 37 42 45 54 58 71 80 86 115 118 120 123 167 176 196 317 606 661 690 1500 3353 3436", "structure_Å": "Ta1 0.00 0.00 3.44; I2 -2.57 0.87 1.82; I3 1.87 -0.49 5.31; I4 1.58 1.91 2.10; I5 2.19 -1.86 1.69; I6 -1.37 -2.35 3.42; N7 -0.89 1.19 4.67; H8 -0.52 1.40 5.61; H9 -1.74 1.73 4.50; Ta(s) -4.49 -0.23 -0.89; Ta(s) -2.24 2.43 -0.52; Ta(s) 0.92 2.38 -0.84; Ta(s) 0.90 -2.85 -0.85; Ta(s) 3.14 -0.23 -0.50"}}, "notes": ["TaI5* has no energy, as it relaxed to TaI2* + 3 I*."], "run_times": ["a search for a fragment's poses with the learned potential PET-MAD (105 atoms): 875 s on 16 vCPUs (AMD EPYC).", "a search for a step's saddles with the learned potential PET-MAD (105 atoms): 5,312 s on 16 vCPUs (Intel Xeon).", "rev-vdW-DF2 search for a saddle and its ends in our DFT code, with the learned potential PET-MAD choosing the steps (105 atoms): 17,861 s on 16 vCPUs (Intel Xeon).", "rev-vdW-DF2 relaxation of a slab in our DFT code (96 atoms): 72 s on 16 vCPUs (AMD EPYC).", "rev-vdW-DF2 single point on a slab in our DFT code, with a search for lower electronic states, 2 runs (96 atoms): 88 to 674 s each on 16 vCPUs (AMD EPYC, Intel Xeon).", "r²SCAN+rVV10 single point on a slab in our DFT code, with a search for lower electronic states (96 atoms): 280 s on 16 vCPUs (AMD EPYC).", "optB88-vdW single point on a slab in our DFT code, with a search for lower electronic states (96 atoms): 127 s on 16 vCPUs (Intel Xeon).", "RPBE single point on a slab in our DFT code, with a search for lower electronic states (96 atoms): 103 s on 16 vCPUs (Intel Xeon).", "searches for saddles and their ends with a learned potential, and not DFT (105 atoms): 61 s on one shared H100.", "rev-vdW-DF2 single point on a slab in our DFT code, with a search for lower electronic states (105 atoms): 493 s on 32 vCPUs (AMD EPYC).", "r²SCAN+rVV10 single point on a slab in our DFT code, with a search for lower electronic states (105 atoms): 1,225 s on 32 vCPUs (AMD EPYC).", "optB88-vdW single point on a slab in our DFT code, with a search for lower electronic states (105 atoms): 491 s on 32 vCPUs (AMD EPYC).", "RPBE single point on a slab in our DFT code, with a search for lower electronic states (105 atoms): 357 s on 32 vCPUs (AMD EPYC).", "rev-vdW-DF2 force constants of an adsorbate by finite differences in our DFT code, 2 runs (105 atoms): 1,599 to 1,819 s each on 16 vCPUs (Intel Xeon)."]}